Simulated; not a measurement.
{"formula": "Co2MnGe", "space_group": "Fm-3m", "property": "vacancy", "of": {"defect": "Ge vacancy", "ends_as": "Co on Ge's site beside a vacancy of Co", "charge": 0}, "method": {"name": "r²SCAN supercell, relaxed in a fixed cell", "program": "dft", "known_error": "In 25 pure metals the vacancy's energy was 0.3 eV from the measured one on average and up to 1.1 eV off; no alloy or metallic compound was checked, and of magnetic compounds only two oxides, whose O vacancies were 0.3 and 0.9 eV too high."}, "notes": ["It is in a ferromagnetic supercell of 64 atoms that repeats every 9.8 Å.", "In the compound the chemical potential of Ge is at most its element's, and wherever it is lower, the vacancy costs less by as much.", "The remaining notes are on the crystal's structure and ground state.", "r²SCAN can give a metal moments that are too large, or that the real one lacks, and can choose the wrong order."], "structure": {"cell": {"a": 5.685}, "sites": [["Co", "8c", 0.25, 0.25, 0.25], ["Mn", "4a", 0, 0, 0], ["Ge", "4b", 0.5, 0.5, 0.5]], "relaxed_in": "r²SCAN", "starting_structure": "a calculated one from the Materials Project"}, "values": {"formation_energy_with_its_atom_put_in_its_element_eV": 2.1, "the_same_with_no_atom_moved_eV": 4.5, "element_as": "Ge (space group Fd-3m)", "change_of_net_moment_muB": 2.3}, "ground_state": {"method": "r²SCAN", "program": "dft", "energy_above_hull_meV_per_atom": 0, "magnetic_order": "ferromagnetic"}, "notes_on_the_results": {"notes": ["Relaxing moves the nearest atoms: 8 Co by 0.01 to 2.44 Å inwards; 6 Mn by 0.03 Å inwards on average. One Co atom moves into the empty site and leaves its own, so the defect is an antisite beside a vacancy of Co. The distances that shorten by 0.4 Å or more, to under 3.6 Å, are 3 Co–Co from 2.84 to 2.42 Å, 3 Co–Co from 4.02 to 2.43 Å, 1 Co–Co from 4.92 to 2.47 Å and 3 Co–Mn from 4.71 to 2.86 Å.", "A learned potential (PET-OMat) gave DFT its first guess. It also pushed the atoms around this vacancy to look for other minima, and the lowest that it reached in that way led DFT to the form that counts. Such a search can miss a still lower one. Also relaxed: the same site from its first guess, 2.30 eV higher (its largest move is Mn's 0.05 Å)."]}, "run_times": {"this_property": ["The learned potential PET-OMat, relaxations of a supercell with a vacancy (63 atoms, 1 defect position): 28 s on 16 vCPUs (AMD EPYC).", "r²SCAN relaxation in a fixed cell, 3 runs (3×3×3 k-mesh, spin-polarised): from 40 s (63 atoms, 4 steps) to 2.0 min (63 atoms, 5 steps) on 16 vCPUs (AMD EPYC), summing to 4.3 min.", "r²SCAN single point, 2 runs (4 atoms, spin-polarised): 6 s (432 k-points) and 8 s (3,456 k-points) on 4 vCPUs (AMD EPYC).", "r²SCAN single point, 2 runs (63 atoms, spin-polarised): 82 s (3×3×3 k-mesh) and 6.0 min (6×6×6 k-mesh) on 16 vCPUs (AMD EPYC).", "Together these used 3.3 vCPU-hours.", "Its runs, timed or not, include those on the perfect crystal, but not any shared ones behind its element's energy."]}}